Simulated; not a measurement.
{"material": "amorphous SiO₂/largely crystalline HfO₂ with an oxide layer of 50% Gd and 50% La, at 10.9×10¹⁴ cations/cm²", "family": "thinner and thicker dipole layers between amorphous silica and largely crystalline hafnia", "design": {"dopant": "Gd", "codopant": "La", "share": 50, "cations": 12}, "added_cations_1e14_per_cm2": {"Gd": 5.44, "La": 5.44}, "method": "Learned potentials made this structure. NEP89 quenched the two films, and PET-MAD relaxed them, and then, with every mass set to 25 u, melted the middle of the stack at 5000 K, held it at 3200 K for 4.5 ps, cooled it to 1400 K in 9 ps and then to 100 K, and relaxed it. r²SCAN in VASP at 420 eV (PAW, Γ point, dipole correction) then relaxed it for up to 12 steps, towards 0.12 eV/Å. Atoms tagged 0 stayed where the potentials put them, and those tagged 2 moved as one body. A threshold shift is the vacuum step of a blank, which is the same stack with a layer of HfO₂, less this stack's. The learned potential is poor for open 4f shells, so it melted Y in place of Gd, and only the DFT relaxation tells the two apart. There Gd is trivalent, with its 4f electrons held in the core, so their levels are left out of the gap. Our DFT code has no PAW file of Eu, Gd or Yb with 4f in the core, so VASP calculated these cells. The undoped ones are our DFT code's. The blank's layer has as many cations as this one. What HSE06 adds to the blank is taken from a blank with eight. No cell was tested for whether bonds still join the silica to the hafnia.", "check_against_measurements": "At this dose the method failed its check. With La, Al and Y, mean shifts from the blank were 0.37 V off, where predicting no shift gives 0.29, though the three came out in the measured order. From the stack with no layer, which wasn't the check's zero, they were 0.20 V off. The measured values were interpolated or scaled from other doses, and the other elements and quantities are unchecked at this one. Measured with Gd alone, in other stacks: about −0.35 V from a cap of unknown dose, though +0.11 V without the gate's silicon overlayer (Caraveo-Frescas et al., Applied Physics Letters, 2012). Measured with La alone, in other stacks: −55 mV for each 10¹⁴/cm² (Suarez-Segovia et al., IEEE Electron Device Letters), and −0.35 V from a cap of unknown dose (Sato et al., VLSI Symposium 2008).", "limits": "There is no silicon channel, gate metal or fixed charge, and the layer was put at the interface by hand. The potentials have no explicit long-range electrostatics. PET-MAD's energies favour large dipoles more than r²SCAN's do, so it probably exaggerates differences between layers. The slab's free faces can set its gap. The melt's height is fixed by an assumed volume for each oxide, which the added thickness mostly repeats.", "note": "This is one small glass. Its step scatters from glass to glass by 0.6 to 1.2 V, depending on the layer, so only the mean of many is a prediction. A state's shares are of its weight inside VASP's PAW spheres, and another division would give other shares.", "zero_of_the_shifts": "The blank only adds HfO₂ to HfO₂, which should shift nothing, yet its vacuum step lies 0.41 ± 0.05 V from that of the stack with no layer, for an unknown cause. So the zero of these shifts is unsure by about that much, and those from the blank were mostly more negative than the measured ones.", "threshold_shift_of_all_cells_V": {"mean": -0.717, "standard_error": 0.077, "cells": 127, "mean_from_the_stack_with_no_layer": -0.307}, "r2SCAN": {"vacuum_step_hafnia_less_silica_eV": 0.192, "slab_gap_eV": 3.601, "highest_filled_state_shares": {"O": 0.95, "Si": 0.0, "Hf": 0.05, "Gd": 0.0, "La": 0.0}, "lowest_empty_state_shares": {"O": 0.47, "Si": 0.23, "Hf": 0.02, "Gd": 0.21, "La": 0.07}, "threshold_shift_V": -1.261, "largest_force_left_eV_per_angstrom": 0.466, "dopants": {"Gd": {"effective_coordination_number": 4.97, "oxygen_bond_angstrom": 2.235, "share_of_its_oxygens_on_Si": 0.52, "share_of_its_oxygens_on_Hf": 0.36}, "La": {"effective_coordination_number": 5.57, "oxygen_bond_angstrom": 2.44, "share_of_its_oxygens_on_Si": 0.31, "share_of_its_oxygens_on_Hf": 0.62}}, "Si_O_Si_bridges": 39, "oxygens_on_one_Si": 17, "O_O_bonds": 0}, "HSE06_on_that_structure": {"slab_gap_eV": 4.639}, "structure_from_the_learned_potentials": {"cell_angstrom": [10.5, 10.5, 31.0], "elements": "O O Si O Si O Si O O O O Si O Si O O Si O O O O O O Si O O O O Si O O O Si Si Si O O Si O O Si O Si O O Si Si O O Si O Si Si O Si Si O O O O O O O O O O O Si O O Si Si O O Hf Hf O O O Hf Hf O O O O Hf Hf O Hf O Hf Hf O O O O O O O Hf Hf O O O O O O O O O Hf Hf O O O Hf Hf O O Hf O Hf O O O O Hf O Hf Hf O Hf Hf O O O O O Hf O Hf O O O O O O Gd O La Gd O La Gd O Gd La La O O O La Gd O O O Gd O O O O O La O", "tags": "000011001110110101010000001100001000010110110011101011110100011001001010111221221112122122212111212211112111122112121222212221112221122212121221111111111111111111111111111111", "positions_angstrom": [[2.664, 7.051, 7.589], [5.564, 3.476, 8.061], [6.219, 0.589, 7.09], [2.446, 10.055, 9.0], [5.324, 4.095, 11.828], [5.241, 8.363, 11.915], [6.163, 3.412, 6.56], [1.375, 8.033, 5.556], [7.947, 3.373, 13.882], [6.631, 6.754, 10.184], [0.766, 5.695, 11.347], [8.824, 4.387, 7.378], [4.922, 5.696, 11.95], [4.106, 4.32, 16.321], [7.292, 1.156, 8.203], [10.394, 6.429, 14.646], [5.41, 6.345, 6.067], [4.042, 7.123, 9.928], [6.736, 7.254, 5.757], [5.72, 0.785, 10.345], [0.376, 8.959, 7.808], [8.032, 5.595, 8.058], [9.531, 3.603, 8.618], [0.558, 3.048, 8.64], [3.46, 4.846, 8.639], [6.916, 9.828, 6.356], [4.894, 3.173, 13.05], [2.356, 8.326, 13.948], [0.179, 8.973, 6.209], [4.008, 6.889, 5.372], [3.392, 2.081, 8.661], [5.607, 4.732, 5.743], [0.651, 4.06, 11.587], [7.649, 8.38, 6.548], [3.836, 6.4, 8.516], [9.908, 4.815, 6.238], [5.872, 1.86, 6.094], [0.01, 7.068, 10.913], [5.21, 6.528, 7.665], [8.328, 1.375, 10.722], [8.199, 4.393, 12.652], [7.77, 8.082, 8.158], [5.249, 7.032, 11.039], [9.212, 6.823, 10.019], [9.162, 8.438, 5.91], [3.307, 0.58, 8.038], [7.854, 6.796, 9.131], [9.569, 3.789, 11.961], [10.081, 7.773, 12.367], [0.934, 4.253, 6.132], [1.621, 3.865, 12.861], [4.21, 3.451, 8.924], [7.126, 1.141, 9.785], [3.03, 0.699, 12.93], [0.966, 9.393, 9.276], [2.379, 8.741, 15.569], [0.987, 2.714, 5.51], [4.671, 3.488, 10.471], [1.383, 4.032, 7.661], [1.86, 5.415, 5.499], [4.829, 0.07, 7.786], [1.01, 3.215, 10.216], [6.972, 4.117, 11.621], [2.594, 0.757, 6.583], [7.766, 3.491, 6.578], [5.57, 5.027, 16.558], [0.278, 0.039, 5.703], [2.464, 6.873, 5.969], [3.756, 9.416, 16.087], [0.528, 1.597, 7.892], [9.269, 7.104, 13.706], [1.073, 1.298, 6.362], [1.049, 8.006, 18.71], [10.41, 3.518, 22.032], [8.565, 5.436, 21.585], [2.502, 8.634, 25.207], [1.031, 8.637, 23.813], [2.154, 8.342, 21.503], [9.002, 8.645, 23.606], [2.504, 1.632, 25.206], [7.873, 9.029, 20.579], [2.235, 7.204, 16.202], [7.746, 7.113, 21.016], [1.356, 10.386, 25.627], [1.847, 2.068, 16.03], [2.503, 5.13, 25.204], [10.419, 3.384, 24.091], [9.58, 5.088, 19.926], [7.756, 5.136, 25.191], [3.801, 6.883, 25.577], [5.166, 6.885, 24.101], [3.441, 1.732, 21.502], [3.8, 10.383, 25.582], [4.409, 2.002, 19.755], [4.277, 7.012, 18.352], [1.726, 0.956, 20.688], [9.002, 1.635, 23.609], [8.423, 9.099, 18.702], [1.034, 5.133, 23.808], [5.164, 10.384, 24.104], [0.918, 4.827, 20.915], [7.776, 3.56, 21.242], [10.419, 6.352, 21.913], [7.431, 2.69, 18.398], [3.748, 8.638, 23.621], [9.364, 3.15, 16.444], [8.143, 5.664, 17.68], [10.21, 0.832, 13.697], [0.486, 5.681, 17.479], [6.278, 8.636, 23.808], [5.167, 3.384, 24.1], [2.362, 6.447, 18.177], [5.083, 3.272, 21.929], [6.28, 1.633, 23.814], [2.581, 5.804, 20.143], [10.421, 6.885, 24.09], [4.128, 8.722, 21.364], [9.053, 6.888, 25.559], [6.61, 10.382, 25.626], [7.755, 8.636, 25.192], [9.006, 5.137, 23.606], [4.18, 5.041, 21.272], [1.356, 3.385, 25.628], [9.051, 10.387, 25.569], [3.752, 1.631, 23.62], [2.595, 3.641, 21.454], [8.002, 0.581, 18.168], [6.141, 0.229, 17.377], [7.758, 1.634, 25.197], [10.418, 10.387, 24.094], [3.8, 3.38, 25.576], [6.351, 2.78, 20.153], [9.683, 4.323, 18.001], [6.28, 5.136, 23.806], [6.611, 3.388, 25.622], [1.358, 6.882, 25.622], [4.629, 0.04, 22.004], [9.051, 3.386, 25.562], [1.26, 9.374, 20.214], [3.752, 5.131, 23.62], [6.195, 6.16, 18.072], [1.034, 1.636, 23.812], [6.612, 6.886, 25.62], [9.872, 9.841, 21.076], [0.953, 9.494, 15.914], [8.227, 0.608, 16.032], [8.313, 5.952, 13.043], [8.362, 1.428, 12.888], [3.133, 4.528, 17.609], [9.762, 1.726, 20.808], [4.919, 10.485, 12.161], [3.323, 4.774, 14.984], [2.466, 2.234, 18.205], [10.416, 1.118, 15.957], [3.26, 9.601, 19.605], [1.952, 6.126, 14.085], [9.856, 7.68, 16.977], [1.102, 10.001, 12.536], [4.813, 6.836, 21.93], [5.877, 8.887, 20.163], [4.501, 2.759, 16.105], [7.028, 2.926, 16.028], [4.815, 9.209, 18.163], [0.723, 3.42, 19.222], [6.453, 7.873, 17.144], [8.504, 8.172, 14.62], [3.045, 2.564, 14.15], [10.006, 0.94, 18.271], [7.508, 0.789, 20.217], [0.243, 10.299, 10.366], [5.603, 4.78, 19.744], [6.563, 0.37, 13.488], [6.584, 9.446, 15.372], [1.121, 7.97, 10.162]]}, "structure_after_r2SCAN": {"cell_angstrom": [10.5, 10.5, 31.0], "elements": "O O Si O Si O Si O O O O Si O Si O O Si O O O O O O Si O O O O Si O O O Si Si Si O O Si O O Si O Si O O Si Si O O Si O Si Si O Si Si O O O O O O O O O O O Si O O Si Si O O Hf Hf O O O Hf Hf O O O O Hf Hf O Hf O Hf Hf O O O O O O O Hf Hf O O O O O O O O O Hf Hf O O O Hf Hf O O Hf O Hf O O O O Hf O Hf Hf O Hf Hf O O O O O Hf O Hf O O O O O O Gd O La Gd O La Gd O Gd La La O O O La Gd O O O Gd O O O O O La O", "tags": "000011001110110101010000001100001000010110110011101011110100011001001010111221221112122122212111212211112111122112121222212221112221122212121221111111111111111111111111111111", "positions_angstrom": [[2.664, 7.051, 7.589], [5.564, 3.476, 8.061], [6.219, 0.589, 7.09], [2.446, 10.055, 9.0], [5.474, 3.962, 11.769], [5.437, 8.247, 11.963], [6.163, 3.412, 6.56], [1.375, 8.033, 5.556], [8.071, 3.155, 13.713], [6.721, 6.711, 10.186], [0.895, 5.517, 11.079], [8.824, 4.387, 7.378], [5.053, 5.568, 11.951], [4.54, 4.03, 16.096], [7.292, 1.156, 8.203], [10.762, 6.051, 14.382], [5.41, 6.345, 6.067], [4.125, 7.05, 9.967], [6.736, 7.254, 5.757], [5.879, 0.734, 10.364], [0.376, 8.959, 7.808], [8.032, 5.595, 8.058], [9.531, 3.603, 8.618], [0.558, 3.048, 8.64], [3.46, 4.846, 8.639], [6.916, 9.828, 6.356], [5.114, 2.925, 12.909], [2.851, 7.986, 13.594], [0.179, 8.973, 6.209], [4.008, 6.889, 5.372], [3.392, 2.081, 8.661], [5.607, 4.732, 5.743], [0.788, 3.931, 11.494], [7.649, 8.38, 6.548], [3.836, 6.4, 8.516], [9.908, 4.815, 6.238], [5.872, 1.86, 6.094], [0.172, 6.927, 10.752], [5.21, 6.528, 7.665], [8.557, 1.326, 10.574], [8.328, 4.214, 12.529], [7.77, 8.082, 8.158], [5.358, 6.936, 11.068], [9.321, 6.815, 9.909], [9.162, 8.438, 5.91], [3.307, 0.58, 8.038], [7.908, 6.79, 9.123], [9.726, 3.623, 11.873], [10.322, 7.557, 12.242], [0.934, 4.253, 6.132], [1.821, 3.758, 12.709], [4.21, 3.451, 8.924], [7.252, 1.14, 9.777], [3.243, 0.46, 12.885], [1.001, 9.324, 9.273], [2.898, 8.418, 15.213], [0.987, 2.714, 5.51], [4.706, 3.456, 10.442], [1.383, 4.032, 7.661], [1.86, 5.415, 5.499], [4.829, 0.07, 7.786], [1.112, 3.058, 10.157], [7.103, 4.035, 11.468], [2.594, 0.757, 6.583], [7.766, 3.491, 6.578], [6.046, 4.623, 16.336], [0.278, 0.039, 5.703], [2.464, 6.873, 5.969], [4.321, 9.054, 15.662], [0.528, 1.597, 7.892], [9.61, 6.797, 13.559], [1.073, 1.298, 6.362], [1.359, 7.63, 18.338], [10.816, 3.03, 21.634], [8.925, 4.929, 21.168], [2.823, 8.093, 24.788], [1.353, 8.096, 23.395], [2.477, 7.848, 21.133], [9.324, 8.104, 23.188], [2.825, 1.091, 24.788], [8.235, 8.533, 20.339], [2.737, 6.922, 15.908], [8.098, 6.557, 20.442], [1.678, 9.844, 25.209], [2.15, 1.858, 15.87], [2.824, 4.589, 24.786], [10.741, 2.842, 23.672], [9.925, 4.533, 19.543], [8.078, 4.594, 24.772], [4.122, 6.342, 25.158], [5.487, 6.343, 23.682], [3.837, 1.183, 21.116], [4.121, 9.842, 25.163], [4.876, 1.38, 19.39], [4.714, 6.587, 18.052], [2.113, 0.458, 20.304], [9.324, 1.093, 23.19], [8.8, 8.628, 18.473], [1.356, 4.592, 23.389], [5.485, 9.843, 23.685], [1.284, 4.322, 20.488], [8.156, 3.045, 20.906], [10.741, 5.833, 21.508], [7.811, 2.167, 18.096], [4.07, 8.097, 23.202], [9.642, 2.718, 16.105], [8.608, 5.322, 17.403], [10.659, 0.715, 13.542], [0.923, 5.29, 17.125], [6.6, 8.094, 23.389], [5.488, 2.842, 23.682], [2.748, 6.13, 17.862], [5.423, 2.739, 21.539], [6.602, 1.091, 23.396], [2.926, 5.398, 19.805], [10.743, 6.343, 23.671], [4.449, 8.17, 21.002], [9.375, 6.346, 25.14], [6.931, 9.841, 25.207], [8.077, 8.094, 24.774], [9.328, 4.595, 23.187], [4.531, 4.529, 20.861], [1.677, 2.843, 25.209], [9.373, 9.846, 25.151], [4.074, 1.09, 23.202], [2.994, 3.102, 20.878], [8.36, 0.071, 17.902], [6.506, -0.09, 17.015], [8.079, 1.092, 24.778], [10.739, 9.846, 23.675], [4.122, 2.839, 25.158], [6.738, 2.268, 19.831], [10.12, 3.906, 17.597], [6.602, 4.594, 23.388], [6.932, 2.847, 25.203], [1.68, 6.34, 25.204], [4.954, -0.511, 21.621], [9.372, 2.845, 25.143], [1.6, 8.925, 19.889], [4.074, 4.589, 23.202], [6.649, 5.781, 17.836], [1.356, 1.094, 23.393], [6.933, 6.345, 25.202], [10.249, 9.367, 20.83], [1.517, 9.258, 15.438], [8.661, 0.038, 15.825], [8.511, 5.766, 12.92], [8.787, 1.255, 12.73], [3.541, 4.24, 17.354], [10.119, 1.241, 20.463], [5.191, 10.427, 12.211], [3.787, 4.528, 14.759], [2.981, 1.921, 17.95], [10.802, 0.711, 15.809], [3.595, 9.062, 19.254], [2.377, 5.833, 13.829], [10.049, 7.212, 16.787], [1.408, 9.685, 12.532], [5.166, 6.308, 21.533], [6.26, 8.415, 19.867], [4.794, 2.428, 15.912], [7.236, 2.289, 15.798], [5.226, 8.829, 17.874], [1.121, 3.017, 18.807], [6.913, 7.465, 16.866], [8.94, 7.867, 14.535], [3.188, 2.351, 13.999], [10.33, 0.474, 18.08], [7.849, 0.282, 19.931], [0.258, 10.097, 10.446], [5.968, 4.262, 19.393], [6.956, 0.258, 13.439], [6.923, 9.015, 15.068], [1.278, 7.845, 10.018]]}, "run_times": ["melt and quench of 2 cells with the learned potential PET-MAD, 64 runs (174 atoms): 2,532 to 4,941 s each on 4 vCPUs (AMD EPYC, Intel Xeon).", "r²SCAN relaxation in VASP, 127 runs (174 atoms): 2,236 to 8,205 s each on 16 vCPUs (AMD EPYC, Intel Xeon).", "HSE06 single point in VASP, 4 runs (174 atoms): 1,864 to 2,504 s each on 16 vCPUs (AMD EPYC, Intel Xeon)."]}